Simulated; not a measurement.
{"formula": "Li2SrThCl8", "space_group": "P2/m", "property": "relaxed structure and formation energy", "method": {"name": "r²SCAN+rVV10", "program": "our DFT code"}, "notes": ["A learned potential took the relaxation's first steps, and DFT finished it. No distortion of lower symmetry was looked for, except any that an order of spins or orbitals brings, so the crystal may be unstable against one.", "The values with spin–orbit coupling rest on a further run, with no atom moved. All the others leave it out. In our tests on ThN and ThTe, the coupling raised the formation energy by 0.01 eV per atom in our DFT code, but by 0.06 and 0.03 in VASP.", "The hull is built from a list of measured and predicted phases of these elements, in the same method. Most of those were relaxed by a learned potential and then loosely by DFT, which in a few left the potential's cell as it was.", "In our tests the cohesive energies of Th to Cm missed by up to 1 eV per atom.", "A label such as Cl1 counts that element's sites, in the structure's order.", "The formation energy is relative to bcc Li, fcc Sr (ferromagnetic in r²SCAN+rVV10, unlike the real metal; the moments lower that metal by about 8 meV per Sr atom), fcc Th and Cl₂ molecules.", "Our list of phases has no other structure of this formula, so none was compared.", "Thorium has no stable isotope, so this crystal is radioactive.", "The gap of a halide in r²SCAN+rVV10 is typically 25 to 35% too narrow, by our tests."], "structure": {"cell": {"a": 6.094, "b": 8.695, "c": 6.123, "beta": 93.33}, "sites": [["Li", "2i", 0, 0.195, 0], ["Sr", "1g", 0.5, 0, 0.5], ["Th", "1h", 0.5, 0.5, 0.5], ["Cl", "2m", 0.2153, 0, 0.8432], ["Cl", "2n", 0.2337, 0.5, 0.8249], ["Cl", "4o", 0.2553, 0.2653, 0.319]], "relaxed_in": "r²SCAN+rVV10", "before_relaxation": {"source": "a calculated one from the Alexandria database", "space_group": "P2/m", "cell": {"a": 6.271, "b": 8.83, "c": 6.303, "beta": 93.57}, "sites": [["Li", "2i", 0, 0.1897, 0], ["Sr", "1g", 0.5, 0, 0.5], ["Th", "1h", 0.5, 0.5, 0.5], ["Cl", "2m", 0.1992, 0, 0.8232], ["Cl", "2n", 0.2247, 0.5, 0.7978], ["Cl", "4o", 0.2788, 0.2661, 0.3012]]}}, "values": {"formation_energy_eV_per_atom": -2.425, "energy_above_hull_meV_per_atom": 95, "cohesive_energy_eV_per_atom": 4.26, "band_gap_eV": 4.57, "gap_is_direct": true, "least_direct_gap_eV": 4.57, "density_g_per_cm3": 3.16, "volume_Å3_per_atom": 26.99, "magnetic_order": "none", "formation_energy_with_spin_orbit_eV_per_atom": -2.425, "band_gap_with_spin_orbit_eV": 4.47, "least_direct_gap_with_spin_orbit_eV": 4.47, "dimensions_of_bonding": 3, "is_polar": false, "nearest_neighbours_Å": {"Li–Cl": 2.38, "Th–Cl": 2.64, "Sr–Cl": 2.8}, "neighbours": {"Li": "4 Cl (2 at 2.38 and 2 at 2.50 Å) [LiCl₄, with angles of 89, 99, 101 and 152°]", "Sr": "6 Cl (2 at 2.80 and 4 at 2.93 Å) [SrCl₆ octahedron, angles 76 to 104°]", "Th": "6 Cl (2 at 2.64 and 4 at 2.72 Å) [ThCl₆ octahedron, angles 83 to 97°]", "Cl1": "2 Li at 2.38 Å (91° apart) and 1 Sr at 2.80 Å", "Cl2": "1 Th at 2.64 Å", "Cl3": "1 Li at 2.50 Å, 1 Th at 2.72 Å and 1 Sr at 2.93 Å"}, "shortest_distances_of_other_pairs_Å": {"Li–Li": 3.39}, "lowest_mixture_of_other_formulas": [{"formula": "ThCl4", "space_group": "I4_1/a", "share_of_atoms": 0.417, "formation_energy_eV_per_atom": -2.589, "structure_is_from": "the Materials Project"}, {"formula": "LiCl", "space_group": "Fm-3m", "share_of_atoms": 0.333, "formation_energy_eV_per_atom": -2.126, "structure_is_from": "the Materials Project"}, {"formula": "SrCl2", "space_group": "Pnma", "share_of_atoms": 0.25, "formation_energy_eV_per_atom": -2.932, "structure_is_by_analogy": true}], "energy_above_that_mixture_meV_per_atom": 95}, "notes_on_the_results": {"notes": ["Through its 4 Cl, Li shares an edge with 1 Li, and corners with 4 Sr and 2 Th. Through its 6 Cl, Sr shares edges with 2 Th, and corners with 8 Li. Through its 6 Cl, Th shares edges with 2 Sr, and corners with 4 Li.", "The SrCl₂ in the mixture lies 9 meV per atom below a measured form, which is in space group Fm-3m (COD 1541509).", "No moments survive from a start with parallel spins.", "The band gap is direct, at a point near k = (0.41, 0.48, −0.34). The conduction bands are as low at the zone-boundary point k = (0.5, 0.5, −0.5), to within 0.01 eV. Here k is in the reciprocal axes of the conventional cell."], "on_the_method": {"known_error": "On compounds with a large volume per atom in our tests, it missed measured formation enthalpies by 0.06 eV per atom and volumes by 1.7% on average. Its competing phases and elements may have used any of our builds. Put on one zero, their energies agreed within 0.13 meV per atom in nine of ten, but about one magnetic run in fifty ended in another state."}}, "run_times": {"relaxation_and_ground_state": ["The learned potential PET-MAD, first guess at the structure, which DFT may not use (12 atoms): 12 s on 4 vCPUs (AMD EPYC).", "Our DFT code, r²SCAN+rVV10 single point, 2 runs (12 atoms): 9 s (24 k-points) and 25 s (36 k-points, spin-polarised) on 4 vCPUs (Intel Xeon).", "Our DFT code, r²SCAN+rVV10 single point (12 atoms, 108 k-points): 9 s on 16 vCPUs (Intel Xeon).", "Our DFT code, r²SCAN+rVV10 relaxation (12 atoms, 36 k-points, 9 steps): 13 s on 16 vCPUs (Intel Xeon).", "Our DFT code, r²SCAN+rVV10 single point with band energies, 2 runs (12 atoms, 36 k-points): 14 s (bands at 56 k-points) and 16 s (bands at 89 k-points) on 16 vCPUs (Intel Xeon).", "Our DFT code, r²SCAN+rVV10 single point with band energies (12 atoms, 36 k-points, bands at 15 k-points): 16 s on 4 vCPUs (Intel Xeon).", "Our DFT code, r²SCAN+rVV10+SOC single point with band energies (12 atoms, 24 k-points, bands at 14 k-points): 11 s on 16 vCPUs (Intel Xeon).", "Together these used 21 vCPU-minutes."]}}